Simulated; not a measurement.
{"formula": "KFe2Br8", "space_group": "C2/m", "property": "effective masses", "method": {"name": "r²SCAN+U+rVV10 without spin–orbit coupling or phonons, as the bare bands' conductivity masses, averaged over each edge's carriers at 300 K", "program": "The DFT code and BoltzTraP2 26.3.1"}, "notes": ["A carrier's mass is the harmonic mean over directions.", "The distance to the next band is the least at one k-point, among the states within 0.1 eV of the edge.", "The moments are held in their order, which a real crystal may have lost at 300 K. Another order, even of nearly the same energy, can halve or double a heavy mass.", "Values are capped at 50 mₑ. A heavier mass is only rough, and the interpolation's noise can make it far too light.", "These masses can depend strongly on the U, and with the same U two codes differed by a quarter in one of our tests. Real carriers in such a crystal may hop as small polarons, which are left out.", "The remaining notes are on the crystal's structure and ground state.", "In our tests on five chlorides and bromides, the gap in r²SCAN with a U was up to 1.5 eV too narrow.", "r²SCAN+U+rVV10 can choose the wrong magnetic order, or give one to a crystal that really has none."], "caution": "Some of these results are doubtful; see the notes after them.", "values": {"electron_mass_mₑ": 12, "electron_masses_by_direction_mₑ": {"at 27° from [101]": 4.2, "at 9° from [10−1]": 48, "along b": "over 50"}, "electron_mass_within_layers_mₑ": 7.8, "electron_density_of_states_mass_mₑ": 8.6, "effective_density_of_conduction_states_at_300_K_per_cm3": 6.4e+20, "distance_to_the_next_conduction_band_of_its_spin_eV": 1.22, "hole_mass_mₑ": 2.9, "hole_masses_by_direction_mₑ": {"along b": 1.1, "at 2° from c": 12, "at 2° from the normal to the bc plane": 36}, "hole_mass_within_layers_mₑ": 18, "hole_density_of_states_mass_mₑ": 5.0, "effective_density_of_valence_states_at_300_K_per_cm3": 2.8e+20, "distance_to_the_next_valence_band_of_its_spin_eV": 0.02}, "structure": {"cell": {"a": 11.984, "b": 10.925, "c": 6.243, "beta": 100.68}, "sites": [["K", "2a", 0, 0, 0], ["Fe", "4i", 0.2403, 0, 0.6358], ["Br", "4i", 0.2581, 0, 0.2707], ["Br", "4i", 0.4394, 0, 0.782], ["Br", "8j", 0.1467, 0.1751, 0.7223]], "relaxed_in": "r²SCAN+U+rVV10 (U = 2.5 eV on Fe)", "starting_structure": "a calculated one from the Alexandria database"}, "ground_state": {"method": "r²SCAN+U+rVV10", "program": "dft", "energy_above_hull_meV_per_atom": 115, "magnetic_order": "antiferromagnetic"}, "notes_on_the_results": {"notes": ["Electrons: 4.25 mₑ at 27° from [101], 48.4 at 9° from [10−1] and 330 along b, with a harmonic mean of 11.6. Within the layers the mass runs from 4.25 mₑ at 27° from [101] to 48.4 at 9° from [10−1], with a harmonic mean of 7.81. Their density-of-states mass, with all bands and valleys, is 8.65 mₑ. At the edge's own wavevector, the next band of its spin lies 1.31 eV higher. Among the states within 0.1 eV of the edge, that vertical distance falls to about 1.22 eV.", "The gap of these bands, 0.74 eV, is well under HSE06's, 1.42, but HSE06 can overstate the gaps of such compounds, so either may be the nearer.", "The magnetic cell is twice as large as the crystal's primitive cell. That folds the bands, so the next band can be the same one, brought from another wavevector.", "The remaining notes are on the crystal's structure and ground state.", "The crystal's relaxation moved far from the starting structure."], "on_the_method": {"known_error": "We have no test on magnets or on bands as narrow as its electrons', whose masses depend strongly on the functional and the U, and whose real carriers often hop as small polarons."}}, "run_times": {"this_property": ["r²SCAN+U+rVV10 single point with band energies, 5 runs (22 atoms, 48 k-points, spin-polarised): from 25 s (bands at 23 k-points) to 2.4 min (bands at 320 k-points) on 16 vCPUs (AMD EPYC), summing to 8.6 min.", "BoltzTraP2, band interpolation and Boltzmann transport (22 atoms, 22 bands, 418 irreducible k-points): 4 s on 4 vCPUs (AMD EPYC).", "Together these used 2.3 vCPU-hours."]}}